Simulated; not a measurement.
{"formula": "Ag10Si3S11", "space_group": "P-1", "property": "band gap", "method": {"name": "HSE06, without phonons or spin–orbit coupling, but for the values that name the coupling", "program": "dft", "known_error": "In our tests on 80 compounds of Cu or Ag, HSE06 missed the measured gap by 0.35 eV on average, and was usually too narrow."}, "notes": ["Coordinates of k are in the reciprocal axes of the conventional cell."], "caution": "The crystal's structure or ground state is in some doubt; see the notes after the results.", "structure": {"cell": {"a": 6.433, "b": 12.389, "c": 13.569, "alpha": 68.7, "beta": 80.06, "gamma": 79.15}, "sites": [["Ag", "2i", 0.0087, 0.2668, 0.3129], ["Ag", "2i", 0.0588, 0.687, 0.4706], ["Ag", "2i", 0.1143, 0.9625, 0.6534], ["Ag", "2i", 0.2051, 0.5852, 0.0357], ["Ag", "2i", 0.2349, 0.4007, 0.8316], ["Ag", "2i", 0.2864, 0.8375, 0.1225], ["Ag", "2i", 0.2851, 0.3615, 0.6297], ["Ag", "2i", 0.3278, 0.0234, 0.9009], ["Ag", "2i", 0.3916, 0.9674, 0.2989], ["Ag", "2i", 0.3367, 0.7308, 0.8108], ["Si", "2i", 0.1938, 0.1793, 0.0639], ["Si", "2i", 0.3024, 0.5137, 0.3021], ["Si", "2i", 0.4845, 0.2094, 0.4604], ["S", "2i", 0.0168, 0.5258, 0.6647], ["S", "2i", 0.0312, 0.3285, 0.1049], ["S", "2i", 0.1053, 0.0175, 0.1782], ["S", "2i", 0.1111, 0.2021, 0.911], ["S", "2i", 0.1945, 0.8639, 0.5141], ["S", "2i", 0.285, 0.1564, 0.609], ["S", "2i", 0.3232, 0.6796, 0.3084], ["S", "2i", 0.3954, 0.1718, 0.3365], ["S", "2i", 0.4704, 0.4962, 0.1577], ["S", "2i", 0.4705, 0.8186, 0.9456], ["S", "2i", 0.4819, 0.3963, 0.4295]], "relaxed_in": "r²SCAN", "starting_structure": "a calculated one from the Materials Project"}, "values": {"band_gap_eV": 2.01, "gap_type": "indirect", "valence_top_at": "zone-boundary point k = (0.5, 0.5, 0.5)", "conduction_bottom_at": "Γ", "least_direct_gap_eV": 2.33, "least_direct_gap_at": "Γ", "band_gap_with_spin_orbit_eV": 2.0}, "ground_state": {"method": "r²SCAN", "program": "dft", "energy_above_hull_meV_per_atom": 0, "band_gap_eV": 1.39, "magnetic_order": "none"}, "notes_on_the_results": {"notes": ["The gap with spin–orbit coupling is HSE06's, less the 0.01 eV that the coupling takes from the gap in r²SCAN on this structure.", "The remaining notes are on the crystal's structure and ground state.", "The crystal's relaxation moved far from the starting structure."]}, "run_times": {"this_property": ["HSE06 single point with band energies (48 atoms, 6 k-points, bands at 6 k-points): 72 s on 32 vCPUs (Intel Xeon).", "r²SCAN+SOC single point with band energies (48 atoms, 12 k-points, with a search for the band edges over many further k-points): 2.3 min on 16 vCPUs (Intel Xeon).", "Together these used 75 vCPU-minutes.", "Of these, the runs added for a study of the band edges with spin–orbit coupling (methods run: r²SCAN+SOC) used 37 vCPU-minutes.", "A calculation may also rest on runs that weren't added for it."]}}